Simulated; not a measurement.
{"formula": "Ba2Au3GaSb4", "space_group": "P-4m2", "property": "relaxed structure and formation energy", "method": {"name": "r²SCAN+rVV10", "program": "dft"}, "notes": ["A learned potential took the relaxation's first steps, and DFT finished it. No distortion of lower symmetry was looked for, except any that an order of spins or orbitals brings, so the crystal may be unstable against one.", "The values with spin–orbit coupling rest on a further run, with no atom moved. All the others leave it out.", "The hull is built from a list of measured and predicted phases of these elements, in the same method. Most of those were relaxed by a learned potential and then loosely by DFT, which in a few left the potential's cell as it was.", "In our tests the cohesive energies of 22 transition metals missed by 0.4 eV per atom on average, and a compound carries its elements' errors in proportion.", "The states at the Fermi level are averaged over about 0.1 eV.", "A label such as Au1 counts that element's sites, in the structure's order.", "Our list of phases has no other structure of this formula, so none was compared."], "structure": {"cell": {"a": 4.964, "c": 10.823}, "sites": [["Ba", "2g", 0, 0.5, 0.2462], ["Au", "1a", 0, 0, 0], ["Au", "2g", 0, 0.5, 0.6245], ["Ga", "1b", 0.5, 0.5, 0], ["Sb", "1c", 0.5, 0.5, 0.5], ["Sb", "1d", 0, 0, 0.5], ["Sb", "2g", 0, 0.5, 0.8752]], "relaxed_in": "r²SCAN+rVV10", "before_relaxation": {"source": "a calculated one from the Alexandria database", "space_group": "P-4m2", "cell": {"a": 5.02, "c": 11.068}, "sites": [["Ba", "2g", 0, 0.5, 0.2468], ["Au", "1a", 0, 0, 0], ["Au", "2g", 0, 0.5, 0.6262], ["Ga", "1b", 0.5, 0.5, 0], ["Sb", "1c", 0.5, 0.5, 0.5], ["Sb", "1d", 0, 0, 0.5], ["Sb", "2g", 0, 0.5, 0.8743]]}}, "values": {"formation_energy_eV_per_atom": -0.641, "energy_above_hull_meV_per_atom": 53, "cohesive_energy_eV_per_atom": 3.65, "band_gap_eV": 0.0, "states_at_fermi_level_per_eV_per_atom": 0.27, "unenhanced_sommerfeld_coefficient_mJ_per_K2_per_mol_of_atoms": 0.64, "density_g_per_cm3": 8.86, "volume_Å3_per_atom": 26.67, "magnetic_order": "none", "formation_energy_with_spin_orbit_eV_per_atom": -0.644, "band_gap_with_spin_orbit_eV": 0.0, "states_at_fermi_level_with_spin_orbit_per_eV_per_atom": 0.28, "dimensions_of_bonding": 3, "is_polar": false, "nearest_neighbours_Å": {"Au–Sb": 2.71, "Ga–Sb": 2.83, "Ba–Au": 3.64}, "neighbours": {"Ba": "6 Au (2 at 3.64 and 4 at 3.78 Å), 2 Ga at 3.64 Å and 8 Sb (4 at 3.70 and 4 at 3.75 Å) [1 more Sb at 4.02 Å]", "Au1": "4 Sb at 2.83 Å, 4 Ga at 3.51 Å and 4 Ba at 3.64 Å", "Au2": "5 Sb (1 at 2.71 and 4 at 2.82 Å) and 4 Ba at 3.78 Å", "Ga": "4 Sb at 2.83 Å, 4 Au at 3.51 Å and 4 Ba at 3.64 Å", "Sb1 and Sb2": "4 Au at 2.82 Å, 4 Sb at 3.51 Å and 4 Ba at 3.70 Å", "Sb3": "3 Au (1 at 2.71 and 2 at 2.83 Å), 2 Ga at 2.83 Å and 4 Ba at 3.75 Å [1 more Ba at 4.02 Å]"}, "lowest_mixture_of_other_formulas": [{"formula": "BaAu2Sb2", "space_group": "P2_1/m", "share_of_atoms": 0.5, "formation_energy_eV_per_atom": -0.668, "structure_is_from": "the Materials Project"}, {"formula": "BaAuSb", "space_group": "P6_3/mmc", "share_of_atoms": 0.3, "formation_energy_eV_per_atom": -1.061, "structure_is_from": "the Materials Project"}, {"formula": "GaSb", "space_group": "F-43m", "share_of_atoms": 0.2, "formation_energy_eV_per_atom": -0.206, "structure_is_from": "the Materials Project"}], "energy_above_that_mixture_meV_per_atom": 53}, "notes_on_the_results": {"notes": ["The formation energy is relative to bcc Ba, fcc Au, α-Ga and rhombohedral Sb.", "No lower state came from starting with parallel spins."], "on_the_method": {"known_error": "On compounds with a large volume per atom in our tests, it missed measured formation enthalpies by 0.06 eV per atom and volumes by 1.7% on average. Its competing phases and elements may have used any of our builds. Put on one zero, their energies agreed within 0.13 meV per atom in nine of ten, but about one magnetic run in fifty ended in another state."}}, "run_times": {"relaxation_and_ground_state": ["The learned potential PET-MAD, first guess at the structure, which DFT may not use (10 atoms): 13 s on 4 vCPUs (AMD EPYC).", "r²SCAN+rVV10 single point, 5 runs (10 atoms): from 11 s (128 k-points, light settings) to 29 s (384 k-points) on 4 vCPUs (AMD EPYC), summing to 1.8 min.", "r²SCAN+rVV10 relaxation (10 atoms, 144 k-points, 5 steps): 13 s on 16 vCPUs (AMD EPYC).", "r²SCAN+rVV10 single point with band energies (10 atoms, 192 k-points, bands at 104 k-points): 16 s on 16 vCPUs (AMD EPYC).", "r²SCAN+rVV10 single point with density of states (10 atoms, 64 k-points, 512-point k-mesh for the density of states): 12 s on 16 vCPUs (AMD EPYC).", "r²SCAN+rVV10+SOC single point with density of states (10 atoms, 64 k-points, 512-point k-mesh for the density of states): 48 s on 16 vCPUs (AMD EPYC).", "Together these used 32 vCPU-minutes."]}}